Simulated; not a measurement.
{"formula": "Ba4Fe3MoO12", "space_group": "P4/mmm", "property": "orbital make-up of the electronic states", "method": {"name": "r²SCAN+U (U = 2.5 eV on Fe and 2.7 eV on Mo), with Löwdin's projections of the states", "program": "our DFT code", "known_error": "In our tests on eleven compounds of Cr to Ni, VASP's U, which acts on other orbitals than our DFT code's, gave the d states 1 to 9 points more of the valence edge, in one made the lowest empty state another band's, and moved the d states' centre up by up to 0.4 eV and the anion's p down by up to 0.6 in the five where those were compared, while another choice of orbitals often changes a share by 10 to 60% of itself."}, "notes": ["Our DFT code projects the states on free atoms' orbitals, made orthogonal by Löwdin's method, and our own script averages over energy, so counts and shares are approximate.", "A shell's centre is the mean energy of the middle 80% of its filled states, over all its element's atoms, and its marks are the means around their 10% and 90% points. Its count includes its share of the bonds, so a formally empty shell has one too.", "What a shell has below the lowest energy that is counted, as in the 2s bands of N, O and F, is left out, so its count can be short.", "Energies are from the valence-band top, and states are counted down to −12 eV, or −17 for Ba 5p. A shell may have gaps between its marks, so its centre is a mean and needn't be a level. Weight in a distant band can pull a mark far out, and the centre too.", "The U lowers the filled states of the shell that it acts on and raises the empty ones, so these figures depend on its size.", "The shares of the highest filled and the lowest empty state are means over any states that are degenerate with them. Those within 0.3 eV can differ, since a flatter band nearby can outweigh that state.", "The rest of the states lies in shells that aren't named, such as most elements' outer s, or in no orbital, as between the atoms. Most metals' empty p shells aren't projected on, so their neighbours' counts and shares take in part of that weight.", "The empty d shell of Ba is projected on for the shares, and not for the counts.", "The d shell of Ba is wide enough to take in part of the neighbours' states, so its weight in the filled states can be too high.", "These states are calculated without spin–orbit coupling, which would split Ba 5p.", "The remaining notes are on the crystal's structure and ground state.", "In our tests on oxides, the gap in r²SCAN with a U missed measured ones by 0.5 eV on average, and was about as often too wide as too narrow.", "r²SCAN+U can choose the wrong magnetic order, or give one to a crystal that really has none."], "caution": "The crystal's structure or ground state is in some doubt; see the notes after the results.", "structure": {"cell": {"a": 5.647, "c": 8.127}, "sites": [["Ba", "4i", 0, 0.5, 0.241], ["Fe", "1a", 0, 0, 0], ["Fe", "1b", 0, 0, 0.5], ["Fe", "1c", 0.5, 0.5, 0], ["Mo", "1d", 0.5, 0.5, 0.5], ["O", "2g", 0, 0, 0.2469], ["O", "2h", 0.5, 0.5, 0.266], ["O", "4j", 0.2603, 0.2603, 0], ["O", "4k", 0.2584, 0.2584, 0.5]], "relaxed_in": "r²SCAN+U (U = 2.5 eV on Fe and 2.7 eV on Mo)", "starting_structure": "a guess, made by putting other elements into another crystal's structure, and relaxing or resizing it with learned potentials"}, "values": {"filled_shells": {"Ba 5p": {"electrons_per_atom": 5.9, "centre_eV": -10.47, "lower_mark_eV": -10.9, "upper_mark_eV": -8.7}, "Fe 3d": {"electrons_per_atom": 5.7, "centre_eV": -5.86, "lower_mark_eV": -7.0, "upper_mark_eV": -2.0}, "Mo 4d": {"electrons_per_atom": 3.4, "centre_eV": -4.75, "lower_mark_eV": -6.6, "upper_mark_eV": -3.5}, "O 2p": {"electrons_per_atom": 5.1, "centre_eV": -2.4, "lower_mark_eV": -5.4, "upper_mark_eV": -0.8}}, "shares_within_0.3_eV_of_the_valence_band_top_percent": {"O 2p": 85, "Fe 3d": 10, "Ba 5d": 1, "the rest": 3}, "shares_within_0.3_eV_of_the_conduction_band_bottom_percent": {"O 2p": 59, "Fe 3d": 31, "the rest": 9}, "shares_of_the_highest_filled_state_percent": {"O 2p": 83, "Fe 3d": 14, "Mo 4d": 1, "the rest": 3}, "shares_of_the_lowest_empty_state_percent": {"O 2p": 48, "Fe 3d": 40, "the rest": 12}, "other_spins_edge_below_the_valence_band_top_eV": 0.06, "other_spins_edge_above_the_conduction_band_bottom_eV": 1.04, "top_and_bottom_have_opposite_spins": false}, "ground_state": {"method": "r²SCAN+U", "program": "our DFT code", "energy_above_hull_meV_per_atom": 19, "magnetic_order": "ferrimagnetic"}, "notes_on_the_results": {"notes": ["The highest energy at which Ba 5p holds most of the states is −10.09 eV, and the next band begins 2.45 eV above that.", "The remaining notes are on the crystal's structure and ground state.", "The electrons with a U may settle in several states, and this is the lowest that a search found in this cell."]}, "run_times": {"this_property": ["Our DFT code, r²SCAN+U single point with density of states, 2 runs (20 atoms, 100 k-points, 700-point k-mesh for the density of states, spin-polarised): 29 to 64 s each on 16 vCPUs.", "Of these, the runs added for the analysis of the shells (methods run: r²SCAN+U) used 17 vCPU-minutes.", "Of these, the runs added for the analysis of the band edges (methods run: r²SCAN+U) used 7.7 vCPU-minutes.", "A calculation may also rest on runs that weren't added for it."]}}